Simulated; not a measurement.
{"formula": "LaPtZn", "space_group": "P-6m2", "property": "relaxed structure and formation energy", "method": {"name": "r²SCAN", "program": "our DFT code", "known_error": "On alloys and other crystals with few anions or none in our tests, it missed measured formation enthalpies by 0.05 eV per atom and volumes by 1.5% on average. Its competing phases and elements may have used any of our builds. Put on one zero, their energies agreed within 0.13 meV per atom in nine of ten, but about one magnetic run in fifty ended in another state."}, "notes": ["A learned potential took the relaxation's first steps, and DFT finished it. No distortion of lower symmetry was looked for, except any that an order of spins or orbitals brings, so the crystal may be unstable against one.", "The values with spin–orbit coupling rest on a further run, with no atom moved. All the others leave it out. In our tests on six compounds, our DFT code and VASP differed by 0.01 eV per atom on average in the coupling's effect on the formation energy.", "The hull is built from a list of measured and predicted phases of these elements, in the same method. Most of those were relaxed by a learned potential and then loosely by DFT, which in a few left the potential's cell as it was.", "In our tests the cohesive energies of 22 transition metals missed by 0.4 eV per atom on average, and a compound carries its elements' errors in proportion.", "The states at the Fermi level are averaged over about 0.1 eV.", "The formation energy is relative to double hcp La, fcc Pt and hcp Zn."], "values": {"formation_energy_eV_per_atom": -0.94, "energy_above_hull_meV_per_atom": 33, "cohesive_energy_eV_per_atom": 4.63, "band_gap_eV": 0.0, "states_at_fermi_level_per_eV_per_atom": 0.61, "unenhanced_sommerfeld_coefficient_mJ_per_K2_per_mol_of_atoms": 1.45, "density_g_per_cm3": 9.85, "volume_Å3_per_atom": 22.45, "magnetic_order": "none", "formation_energy_with_spin_orbit_eV_per_atom": -0.92, "band_gap_with_spin_orbit_eV": 0.0, "states_at_fermi_level_with_spin_orbit_per_eV_per_atom": 0.64, "dimensions_of_bonding": 3, "is_polar": false, "nearest_neighbours_Å": {"Pt–Zn": 2.56, "La–Pt": 3.23}, "neighbours": {"La": "6 Pt at 3.23 Å, 6 Zn at 3.23 Å and 2 La at 3.96 Å", "Pt": "3 Zn at 2.56 Å and 6 La at 3.23 Å", "Zn": "3 Pt at 2.56 Å and 6 La at 3.23 Å"}, "shortest_distances_of_other_pairs_Å": {"Pt–Pt": 3.96, "Zn–Zn": 3.96}, "lowest_mixture_of_other_formulas": [{"formula": "La3Pt4Zn4", "space_group": "Immm", "share_of_atoms": 0.458, "formation_energy_eV_per_atom": -0.963, "structure_is_from": "the Materials Project"}, {"formula": "LaPt", "space_group": "Cmcm", "share_of_atoms": 0.333, "formation_energy_eV_per_atom": -1.273, "structure_is_from": "the Materials Project"}, {"formula": "LaZn4", "space_group": "Cmcm", "share_of_atoms": 0.208, "formation_energy_eV_per_atom": -0.372, "structure_is_from": "the Materials Project"}], "energy_above_that_mixture_meV_per_atom": 3}, "structure": {"cell": {"a": 4.432, "c": 3.958}, "sites": [["La", "1a", 0, 0, 0], ["Pt", "1d", "1/3", "2/3", 0.5], ["Zn", "1f", "2/3", "1/3", 0.5]], "relaxed_in": "r²SCAN", "before_relaxation": {"source": "a calculated one from the Alexandria database", "space_group": "P-6m2", "cell": {"a": 4.468, "c": 3.94}, "sites": [["La", "1a", 0, 0, 0], ["Pt", "1d", "1/3", "2/3", 0.5], ["Zn", "1f", "2/3", "1/3", 0.5]]}}, "notes_on_the_results": {"notes": ["The crystal lies 33 meV per atom above another structure of this formula, one built by analogy with a form of CePtZn, in space group Pnma. That structure has a formation energy of −0.972 eV per atom and 21.4 Å³ per atom, and is listed with 12 atoms in its primitive cell. On its own mesh of k-points, that structure's gap is zero in r²SCAN.", "No lower state came from starting with parallel or opposed spins."]}, "run_times": {"relaxation_and_ground_state": ["The learned potential PET-MAD, first guess at the structure, which DFT may not use (3 atoms): 11 s on 4 vCPUs (Intel Xeon).", "Our DFT code, r²SCAN single point, 10 runs: from 3 s (3 atoms, 768 k-points, light settings) to 31 s (6 atoms, 384 k-points, spin-polarised, light settings) on 4 vCPUs, summing to 1.8 min.", "Our DFT code, r²SCAN relaxation (3 atoms, 810 k-points, 4 steps): 7 s on 4 vCPUs (AMD EPYC).", "Our DFT code, r²SCAN relaxation (3 atoms, 3,825 k-points, 4 steps): 14 s on 16 vCPUs (Intel Xeon).", "Our DFT code, r²SCAN single point with band energies (3 atoms, 810 k-points, bands at 263 k-points): 13 s on 4 vCPUs (Intel Xeon).", "Our DFT code, r²SCAN single point with density of states (3 atoms, 2,535 k-points): 27 s on 4 vCPUs (Intel Xeon).", "Our DFT code, r²SCAN+SOC single point with density of states (3 atoms, 2,535 k-points): 26 s on 16 vCPUs (Intel Xeon).", "Together these used 22 vCPU-minutes."]}}